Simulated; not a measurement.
{"subject": "A step of wet etching: the Si–N bond of Si(OH)₃–NH₂, attacked in water by HF with HCl, with 3 further water molecules", "context": "The cluster is a free molecule that stands for one site of silicon nitride, with no lattice to hold it. The etchant is met in HF–HCl cleans. Clusters and etchants are crossed systematically, so this needn't be a workable etch, and one step's rate isn't a film's etch rate.", "cluster_smiles": "O[Si:1](O)(O)[NH2:2]", "etchant_smiles": "[FH:3].Cl", "numbered_atoms": "1 is the centre, 2 leaves it, and 3 or an atom like it attacks. Protons on N, O, S and halogens are free to move, so the names are of the starting forms.", "total_charge": 0, "method": {"search": "A learned potential (OrbMol-v2), with a correction for the solvent that we fitted to DFT, searched at random for the complexes, intermediates and saddles, with protons passing directly or by way of the other molecules. It kept only paths on which the named etchant breaks the named bond, though a water may bind the centre too, and which leave the cluster's other bonds whole. So an attack by another of the molecules, on another bond or on a capping group may be faster. Most of that search ran on a quicker network that we taught to copy the potential, which then refined the lowest. All structures are closed shells, so no path by way of radicals, or of the solid's own electrons and holes, was searched.", "structures_and_vibrations": "B3LYP-D4 in PySCF, in a C-PCM continuum of water with SMD's radii (but at least 2 Å for metals), then converged the lowest candidates, followed each saddle downhill to both its ends by relaxations in short steps, and gave the vibrations, by differences of its forces. Its basis is def2-SVP on H to F, and def2-TZVP on heavier atoms without the main groups' f functions, with diffuse functions on N, chalcogens and halogens. Every structure, vibration and energy here is from DFT or beyond. ", "energies": "Final energies are single points by PySCF, in the def2-TZVPD basis with density fitting, in SMD's continuum of water at 25 °C, with SMD18's radii for Br and I and at least 2 Å for each metal. Elements past Kr have def2's scalar-relativistic core potentials, and there is no other relativity, no spin–orbit coupling and no counterpoise correction. The second continuum is C-PCM, with 1.2 times the van der Waals radii (1.32 Å for H, and at least 2.4 Å for metals) and no surface tensions. The values in a vacuum are on the same structures. There most ions with two or more negative charges don't bind their last electrons, which only the basis holds in. CCSD(T) is a composite estimate of its basis limit in a vacuum, with ωB97M-V's solvation energy added: Hartree–Fock in quadruple zeta, MP2's correlation extrapolated from triple and quadruple zeta (both by PySCF), and Psi4's DLPNO-CCSD(T) less its local MP2 in triple zeta, with its normal cut-offs, but for a tight one on pairs and looser ones on triples. The bases are jun-cc-pV(n+d)Z for H, B to F and Al to Cl, cc-pwCVnZ for the d block, and aug-cc-pwCVnZ less its highest diffuse shell for the heavier p block, with core potentials from Cu on. The d block's outer cores and the heavier p block's d shells are correlated, and other cores are frozen. On 14 small reactions of ours, the local approximation was 0.014 eV (0.6% of their mean size) from canonical CCSD(T) on average, and at most 0.04 eV (3%), and bound every complex a little too weakly.", "charges_and_bond_orders": "Charges, Wiberg's bond orders (both in intrinsic atomic orbitals) and frontier levels are ωB97M-V's in SMD. Atoms are numbered by their lines in that point's own structure, and angles are in degrees.", "free_energies": "A free energy adds to each method's energy the zero-point and thermal terms of a rigid rotor and harmonic oscillator, with Grimme's free-rotor entropy for soft modes, at 1 mol/L. Each state is the lowest arrangement that was found for it, with no symmetry number or entropy of conformers, so values are for one bond. Changes of conformer and of hydrogen bonds, the moves of protons away from an intermediate's centre or within the reactants' and products' complexes, and a metal's uptake of water are all taken to be fast.", "barriers_and_rates": "The barrier is the largest rise in free energy along the path, from the separate reactants, their complex, or any intermediate that is reached before that rise's top. B3LYP-D4, with estimated thermal terms, judges which minima off the path are so reached. But where such a minimum seemed deep enough to raise the barrier, and its way in lay within about 30 kJ/mol of that top, ωB97M-V at 25 °C settles it for all methods. Every method's barrier is along the path that is lowest by ωB97M-V, which needn't be its own lowest. Rates are Eyring's, with no tunnelling or recrossing. The continuum is that of pure water at 25 °C at every temperature, which is a rough stand-in for a hot or concentrated bath, and its own entropy is counted in the energy. Bringing molecules together costs a gas's entropy here, so a barrier from the separate reactants probably grows too fast with temperature, by roughly 15 kJ/mol in 100 K, and these rates give no reliable activation energy."}, "known_errors": "These calculations missed their check against measurements, in every method. On 31 measured rates of molecules in water, ωB97M-V's barriers are 13 kJ/mol (17%) off on average, which is over a hundredfold in rate. It orders 49 of 53 clearly different pairs of molecules' rates rightly, but its differences are about as far off as the measured ones are large. Against 19 etch rates of Si, Ge and their compounds, each taken as one site's barrier, it's 27 kJ/mol (30%) off, and orders only 16 of 21 clear pairs rightly, so it doesn't predict selectivities. Its 22 activation energies are 30 kJ/mol (51%) too low on average. No molecule tested an oxidation, fluoride's attack on Si, or any bond of Si or Ge but Si–O, and nothing tested HfO₂, ZrO₂, a low-k film or any III–V compound but AlN. For Si–N bonds, ωB97M-V's barriers are 38 kJ/mol (40%) too low on average against six etch rates of silicon nitride, and they wrongly make it faster than silica in dilute HF. In our own tests, three new searches in place of the one, with an earlier and less thorough way of following them up, moved 102 barriers by 4 kJ/mol (6%) on average, 13 of them by over 10, and by at most 26. Converging and vibrating the structures again in a triple-zeta basis on every atom moved 21 smaller cases' barriers by 1.2 kJ/mol (1.4%) on average, and by at most 4. The forces leave out the grid's response. Adding it, on a finer grid, moved 34 structures' free energies by 0.3 kJ/mol on average (0.4% of a typical barrier), and by at most 3.", "separate_reactants": {"about": "The zero of every level is the cluster alone at 1 mol/L, and the etchant together with its waters at 1 mol/L, each in the continuum. That leaves out the coming together of Cl⁻, H₃O⁺ and HF from a dilute bath, whose free energy is +45 kJ/mol by ωB97M-V at 1 mol/L, from three waters round each.", "cluster": {"centre": "Si2", "centre's_charge": 1.91, "centre's_neighbours": [{"atoms": "Si2–N1", "group": "NH₂, which leaves", "length_ang": 1.694, "bond_order": 0.83, "charge": -1.07, "hydrogen_bonds_accepted": 0}, {"atoms": "Si2–O3", "group": "OH", "length_ang": 1.649, "bond_order": 0.73, "charge": -0.92, "hydrogen_bonds_accepted": 0, "angle_from_the_leaving_atom": 118}, {"atoms": "Si2–O4", "group": "OH", "length_ang": 1.646, "bond_order": 0.74, "charge": -0.92, "hydrogen_bonds_accepted": 0, "angle_from_the_leaving_atom": 104}, {"atoms": "Si2–O5", "group": "OH", "length_ang": 1.644, "bond_order": 0.73, "charge": -0.92, "hydrogen_bonds_accepted": 0, "angle_from_the_leaving_atom": 111}], "highest_filled_eV": -10.012, "lowest_empty_eV": 0.642}, "etchant_with_its_waters": {"molecules": "Cl⁻ + HF + H₃O⁺ + 2 H₂O", "highest_filled_eV": -9.801, "imaginary_modes_counted_as_real_per_cm": ["38i"]}}, "mechanism": "associative: the centre takes a new group, and the bond breaks afterwards", "lowest_path_found": [{"point": "the reactants' complex", "molecules": "SiH₆NO₃⁺ + HF + Cl⁻ + 3 H₂O", "free_energy_at_25_C_kJ_per_mol": {"ωB97M-V": -29.3, "PBE0-D3(BJ)": -31.4, "r²SCAN-D4": -29.8, "LC-ωPBE-D3(BJ)": -25.8, "CCSD(T)": -32.8, "ωB97M-V in C-PCM": -36.5}, "energy_without_thermal_terms_by_ωB97M-V_kJ_per_mol": -102.5, "centre": "Si2", "centre's_charge": 1.95, "centre's_neighbours": [{"atoms": "Si2–N5", "group": "NH₃, which leaves", "length_ang": 1.822, "bond_order": 0.55, "charge": -0.82, "hydrogen_bonds_accepted": 0}, {"atoms": "Si2–O1", "group": "OH", "length_ang": 1.618, "bond_order": 0.8, "charge": -0.9, "hydrogen_bonds_accepted": 0, "angle_from_the_leaving_atom": 101}, {"atoms": "Si2–O3", "group": "OH", "length_ang": 1.614, "bond_order": 0.8, "charge": -0.92, "hydrogen_bonds_accepted": 0, "angle_from_the_leaving_atom": 107}, {"atoms": "Si2–O4", "group": "OH", "length_ang": 1.609, "bond_order": 0.82, "charge": -0.93, "hydrogen_bonds_accepted": 0, "angle_from_the_leaving_atom": 107}]}, {"point": "saddle 1", "what": "Between the two ends of its descents, Si2–F6 forms and H16 moves from F6 to O10.", "unstable_mode_per_cm": "211i", "that_mode_mostly_changes": ["Si2–F6", "F6–H16", "O10–H16"], "free_energy_at_25_C_kJ_per_mol": {"ωB97M-V": -15.6, "PBE0-D3(BJ)": -11.3, "r²SCAN-D4": -18.3, "LC-ωPBE-D3(BJ)": -10.1, "CCSD(T)": -13.2, "ωB97M-V in C-PCM": -21.0}, "energy_without_thermal_terms_by_ωB97M-V_kJ_per_mol": -88.4, "centre": "Si2", "centre's_charge": 1.91, "centre's_neighbours": [{"atoms": "Si2–N5", "group": "NH₃, which leaves", "length_ang": 1.866, "bond_order": 0.5, "charge": -0.78, "hydrogen_bonds_accepted": 0}, {"atoms": "Si2–O1", "group": "OH", "length_ang": 1.633, "bond_order": 0.77, "charge": -0.91, "hydrogen_bonds_accepted": 0, "angle_from_the_leaving_atom": 94}, {"atoms": "Si2–O3", "group": "OH", "length_ang": 1.617, "bond_order": 0.79, "charge": -0.93, "hydrogen_bonds_accepted": 0, "angle_from_the_leaving_atom": 99}, {"atoms": "Si2–O4", "group": "OH", "length_ang": 1.618, "bond_order": 0.8, "charge": -0.91, "hydrogen_bonds_accepted": 0, "angle_from_the_leaving_atom": 96}, {"atoms": "Si2–F6", "group": "F", "length_ang": 2.351, "bond_order": 0.17, "charge": -0.61, "hydrogen_bonds_accepted": 1, "angle_from_the_leaving_atom": 172}], "other_changing_bonds": [{"atoms": "F6–H16", "length_ang": 1.173, "bond_order": 0.38}, {"atoms": "O10–H16", "length_ang": 1.175, "bond_order": 0.45}]}, {"point": "intermediate 1", "what": "an adduct", "molecules": "SiH₆NO₃F + Cl⁻ + H₃O⁺ + 2 H₂O", "free_energy_at_25_C_kJ_per_mol": {"ωB97M-V": -56.5, "PBE0-D3(BJ)": -52.7, "r²SCAN-D4": -57.6, "LC-ωPBE-D3(BJ)": -52.4, "CCSD(T)": -58.7, "ωB97M-V in C-PCM": -56.0}, "energy_without_thermal_terms_by_ωB97M-V_kJ_per_mol": -145.5, "centre": "Si2", "centre's_charge": 1.92, "centre's_neighbours": [{"atoms": "Si2–N5", "group": "NH₃, which leaves", "length_ang": 1.943, "bond_order": 0.44, "charge": -0.77, "hydrogen_bonds_accepted": 0}, {"atoms": "Si2–O1", "group": "OH", "length_ang": 1.688, "bond_order": 0.66, "charge": -0.87, "hydrogen_bonds_accepted": 1, "angle_from_the_leaving_atom": 87}, {"atoms": "Si2–O3", "group": "OH", "length_ang": 1.663, "bond_order": 0.73, "charge": -0.92, "hydrogen_bonds_accepted": 0, "angle_from_the_leaving_atom": 86}, {"atoms": "Si2–O4", "group": "OH", "length_ang": 1.675, "bond_order": 0.69, "charge": -0.89, "hydrogen_bonds_accepted": 1, "angle_from_the_leaving_atom": 87}, {"atoms": "Si2–F6", "group": "F", "length_ang": 1.702, "bond_order": 0.52, "charge": -0.64, "hydrogen_bonds_accepted": 0, "angle_from_the_leaving_atom": 180}]}, {"point": "saddle 2", "what": "Between the two ends of its descents, Si2–N5 breaks.", "unstable_mode_per_cm": "80i", "that_mode_mostly_changes": ["Si2–N5"], "free_energy_at_25_C_kJ_per_mol": {"ωB97M-V": -40.3, "PBE0-D3(BJ)": -33.7, "r²SCAN-D4": -40.0, "LC-ωPBE-D3(BJ)": -29.0, "CCSD(T)": -45.1, "ωB97M-V in C-PCM": -46.3}, "energy_without_thermal_terms_by_ωB97M-V_kJ_per_mol": -109.7, "centre": "Si2", "centre's_charge": 1.99, "centre's_neighbours": [{"atoms": "Si2–N5", "group": "NH₃, which leaves", "length_ang": 2.933, "bond_order": 0.08, "charge": -0.87, "hydrogen_bonds_accepted": 0}, {"atoms": "Si2–O1", "group": "OH", "length_ang": 1.626, "bond_order": 0.76, "charge": -0.9, "hydrogen_bonds_accepted": 1, "angle_from_the_leaving_atom": 81}, {"atoms": "Si2–O3", "group": "OH", "length_ang": 1.627, "bond_order": 0.77, "charge": -0.91, "hydrogen_bonds_accepted": 0, "angle_from_the_leaving_atom": 75}, {"atoms": "Si2–O4", "group": "OH", "length_ang": 1.639, "bond_order": 0.72, "charge": -0.88, "hydrogen_bonds_accepted": 1, "angle_from_the_leaving_atom": 77}, {"atoms": "Si2–F6", "group": "F", "length_ang": 1.611, "bond_order": 0.61, "charge": -0.59, "hydrogen_bonds_accepted": 0, "angle_from_the_leaving_atom": 176}]}, {"point": "the products' complex", "molecules": "SiH₃O₃F + NH₄⁺ + Cl⁻ + 3 H₂O", "free_energy_at_25_C_kJ_per_mol": {"ωB97M-V": -116.6, "PBE0-D3(BJ)": -112.3, "r²SCAN-D4": -114.1, "LC-ωPBE-D3(BJ)": -107.5, "CCSD(T)": -125.8, "ωB97M-V in C-PCM": -126.0}, "energy_without_thermal_terms_by_ωB97M-V_kJ_per_mol": -193.0, "centre": "Si2", "centre's_charge": 1.99, "centre's_neighbours": [{"atoms": "Si2–N5", "group": "NH₄, which leaves", "length_ang": 4.294, "bond_order": 0, "charge": -0.61, "hydrogen_bonds_accepted": 0}, {"atoms": "Si2–O1", "group": "OH", "length_ang": 1.628, "bond_order": 0.76, "charge": -0.92, "hydrogen_bonds_accepted": 1}, {"atoms": "Si2–O3", "group": "OH", "length_ang": 1.619, "bond_order": 0.79, "charge": -0.94, "hydrogen_bonds_accepted": 0}, {"atoms": "Si2–O4", "group": "OH", "length_ang": 1.623, "bond_order": 0.78, "charge": -0.93, "hydrogen_bonds_accepted": 0}, {"atoms": "Si2–F6", "group": "F", "length_ang": 1.609, "bond_order": 0.62, "charge": -0.59, "hydrogen_bonds_accepted": 0}]}], "barrier": {"at_25_C_kJ_per_mol": {"ωB97M-V": 18.6, "PBE0-D3(BJ)": 20.1, "r²SCAN-D4": 17.7, "LC-ωPBE-D3(BJ)": 24.7, "CCSD(T)": 20.3, "ωB97M-V in C-PCM": 19.8}, "range_over_the_methods_kJ_per_mol": 7.0, "that_range_as_percent_of_ωB97M-V's_barrier": 38, "by_ωB97M-V_it_runs": "from intermediate 2, a side well that is reached more easily than that top, to saddle 2", "its_parts_by_ωB97M-V_kJ_per_mol": {"energy_in_a_vacuum": -3.0, "the_continuum": 31.6, "zero_point_energy": -9.3, "thermal_enthalpy": 0.5, "minus_T_times_entropy": -1.2}, "the_same_rise_by_the_structures'_B3LYP-D4_kJ_per_mol": 12.7}, "rates": [{"celsius": 25, "barrier_by_ωB97M-V_kJ_per_mol": 18.6, "log10_of_the_rate_per_second_with_1_mol_per_L_of_etchant_with_its_parts_together": {"ωB97M-V": 9.5, "PBE0-D3(BJ)": 9.3, "r²SCAN-D4": 9.7, "LC-ωPBE-D3(BJ)": 8.5, "CCSD(T)": 9.2, "ωB97M-V in C-PCM": 9.3}}, {"celsius": 80, "barrier_by_ωB97M-V_kJ_per_mol": 18.3, "log10_of_the_rate_per_second_with_1_mol_per_L_of_etchant_with_its_parts_together": {"ωB97M-V": 10.2, "PBE0-D3(BJ)": 9.8, "r²SCAN-D4": 10.3, "LC-ωPBE-D3(BJ)": 9.2, "CCSD(T)": 9.9, "ωB97M-V in C-PCM": 10.0}}], "other_minima": [{"point": "intermediate 2", "what": "an adduct", "molecules": "SiH₇NO₃F⁺ + Cl⁻ + 3 H₂O", "free_energy_at_25_C_kJ_per_mol": {"ωB97M-V": -58.9, "PBE0-D3(BJ)": -53.1, "r²SCAN-D4": -57.7, "LC-ωPBE-D3(BJ)": -53.8, "CCSD(T)": -65.4, "ωB97M-V in C-PCM": -66.1}, "energy_without_thermal_terms_by_ωB97M-V_kJ_per_mol": -138.4, "centre": "Si2", "centre's_charge": 1.93, "centre's_neighbours": [{"atoms": "Si2–N5", "group": "NH₃, which leaves", "length_ang": 1.929, "bond_order": 0.46, "charge": -0.77, "hydrogen_bonds_accepted": 0}, {"atoms": "Si2–O1", "group": "OH", "length_ang": 1.639, "bond_order": 0.76, "charge": -0.93, "hydrogen_bonds_accepted": 0, "angle_from_the_leaving_atom": 89}, {"atoms": "Si2–O3", "group": "OH₂", "length_ang": 1.828, "bond_order": 0.47, "charge": -0.73, "hydrogen_bonds_accepted": 0, "angle_from_the_leaving_atom": 174}, {"atoms": "Si2–O4", "group": "OH", "length_ang": 1.652, "bond_order": 0.73, "charge": -0.92, "hydrogen_bonds_accepted": 0, "angle_from_the_leaving_atom": 88}, {"atoms": "Si2–F6", "group": "F", "length_ang": 1.634, "bond_order": 0.58, "charge": -0.6, "hydrogen_bonds_accepted": 0, "angle_from_the_leaving_atom": 88}]}], "ways_into_side_wells": [{"from": "intermediate 1", "to": "intermediate 2", "point": "saddle 3", "what": "Between the two ends of its descents, H17 moves from O8 to O3.", "unstable_mode_per_cm": "477i", "that_mode_mostly_changes": ["O8–H17", "O3–H17"], "free_energy_at_25_C_kJ_per_mol": {"ωB97M-V": -43.8, "PBE0-D3(BJ)": -40.0, "r²SCAN-D4": -48.1, "LC-ωPBE-D3(BJ)": -40.6, "CCSD(T)": -45.4, "ωB97M-V in C-PCM": -46.5}, "energy_without_thermal_terms_by_ωB97M-V_kJ_per_mol": -122.8, "centre": "Si2", "centre's_charge": 1.92, "centre's_neighbours": [{"atoms": "Si2–N5", "group": "NH₃, which leaves", "length_ang": 1.951, "bond_order": 0.44, "charge": -0.77, "hydrogen_bonds_accepted": 0}, {"atoms": "Si2–O1", "group": "OH", "length_ang": 1.668, "bond_order": 0.7, "charge": -0.9, "hydrogen_bonds_accepted": 1, "angle_from_the_leaving_atom": 86}, {"atoms": "Si2–O3", "group": "OH₂", "length_ang": 1.704, "bond_order": 0.6, "charge": -0.79, "hydrogen_bonds_accepted": 0, "angle_from_the_leaving_atom": 89}, {"atoms": "Si2–O4", "group": "OH", "length_ang": 1.658, "bond_order": 0.74, "charge": -0.91, "hydrogen_bonds_accepted": 0, "angle_from_the_leaving_atom": 86}, {"atoms": "Si2–F6", "group": "F", "length_ang": 1.688, "bond_order": 0.53, "charge": -0.64, "hydrogen_bonds_accepted": 0, "angle_from_the_leaving_atom": 179}], "other_changing_bonds": [{"atoms": "O3–H17", "length_ang": 1.202, "bond_order": 0.41}, {"atoms": "O8–H17", "length_ang": 1.212, "bond_order": 0.41}]}], "net_reaction": {"about": "That bond's reaction with the neutral reagent, between separate molecules in the continuum with no explicit water, each at 1 mol/L but for water, which is pure. Against eight measured equilibria, ωB97M-V's net reactions are 28 kJ/mol (109%) too favourable for the four in which HF replaces a borate's OH, and 6 (47%) off on average for the rest. Against the NBS tables (Wagman et al., J. Phys. Chem. Ref. Data 11, Suppl. 2, 1982), ωB97M-V in SMD hydrates a lone HF 14 kJ/mol (43%) too weakly, and a water 4 kJ/mol (16%) too strongly, which by itself makes the side with HF too high.", "smiles": "F + N[Si](O)(O)O >> N + O[Si](O)(O)F", "free_energy_at_25_C_kJ_per_mol": {"ωB97M-V": -78.5, "PBE0-D3(BJ)": -75.1, "r²SCAN-D4": -83.5, "LC-ωPBE-D3(BJ)": -74.2, "CCSD(T)": -80.0, "ωB97M-V in C-PCM": -81.8}, "energy_without_thermal_terms_by_ωB97M-V_kJ_per_mol": -76.3}, "other_saddles_or_held_points": {"about": "These are the structures' own B3LYP-D4 energies, with no thermal terms, above the reactants' complex. None is on the paths above.", "list": [{"between": ["the products' complex", "intermediate 2"], "is_a_saddle": true, "energy_kJ_per_mol": 26.1, "changing_bonds_ang": ["Si–N 2.65", "O–H 1.47", "O–H 1.04"]}]}, "starts_in_the_search": 10913, "series": ["Si–NH₂, with NH₂ or OH on the centre, in which what changes is the number of OH groups on the centre", "Si(OH)₃ bound to N, in which what changes is the group that leaves", "M(OH)₃–NH₂, in which what changes is the element M", "Si(OH)₃–NH₂ with each etchant"], "structures_ang": {"the separate cluster": ["N -0.417 1.092 0.897", "Si 0.075 -0.104 -0.197", "O 1.586 -0.743 -0.027", "O -1.065 -1.280 -0.042", "O 0.206 0.508 -1.717", "H -0.840 0.843 1.788", "H 0.068 1.985 0.951", "H 1.810 -1.150 0.822", "H -0.874 -2.156 -0.409", "H -0.549 1.004 -2.066"], "the reactants' complex": ["O 2.013 -0.350 2.759", "Si 1.396 -0.152 1.277", "O 2.288 -0.890 0.152", "O 1.012 1.382 0.980", "N -0.165 -1.082 1.411", "F -2.320 0.778 1.683", "Cl 1.430 -0.528 -2.766", "O 0.140 1.997 -1.459", "O -1.073 -1.598 -1.236", "O -2.235 0.821 -0.718", "H 2.847 0.068 3.022", "H 2.075 -0.777 -0.814", "H 0.715 1.683 0.075", "H -0.079 -1.927 1.991", "H -0.507 -1.394 0.470", "H -2.295 0.826 0.649", "H 0.335 2.855 -1.869", "H -1.463 -2.421 -1.571", "H 0.568 1.311 -2.028", "H -0.931 -0.505 1.807", "H -0.320 -1.382 -1.836", "H -1.473 1.379 -1.008", "H -1.959 -0.095 -0.972"], "saddle 1": ["O -0.184 0.401 3.114", "Si 0.376 0.083 1.614", "O 0.051 -1.383 1.012", "O 0.739 1.285 0.593", "N 2.127 -0.211 2.190", "F -1.875 0.592 1.171", "Cl -0.633 2.539 -1.924", "O -0.686 -1.638 -1.562", "O 0.921 -0.004 -2.963", "O -2.458 0.261 -1.077", "H -1.132 0.604 3.161", "H -0.229 -1.509 0.067", "H 0.151 1.653 -0.108", "H 2.190 -0.974 2.876", "H 2.542 0.617 2.636", "H -2.211 0.413 0.062", "H -0.036 -1.138 -2.130", "H 1.826 0.033 -2.617", "H -0.827 -2.501 -1.980", "H 2.747 -0.466 1.412", "H 0.510 0.850 -2.690", "H -1.991 1.032 -1.507", "H -1.917 -0.539 -1.346"], "intermediate 1": ["O -1.149 -1.077 0.964", "Si -1.560 0.560 0.985", "O -1.655 1.377 2.430", "O -1.595 1.361 -0.486", "N 0.345 0.943 1.033", "F -3.227 0.218 0.950", "Cl 2.786 1.302 -1.451", "O 2.808 -1.588 -0.363", "O 0.060 0.164 -2.428", "O 0.357 -1.928 -1.008", "H -1.912 -1.674 1.012", "H -2.543 1.417 2.814", "H -2.480 1.449 -0.872", "H 0.867 0.718 0.176", "H 0.810 0.446 1.799", "H 0.506 1.942 1.200", "H 2.945 -1.568 0.597", "H 2.917 -0.647 -0.663", "H 0.222 -1.129 -1.665", "H -0.570 0.663 -1.860", "H 0.934 0.597 -2.255", "H 1.342 -1.861 -0.704", "H -0.209 -1.685 -0.207"], "saddle 2": ["O 0.895 1.033 0.093", "Si 1.224 -0.235 1.056", "O 1.930 0.122 2.478", "O 0.053 -1.382 1.098", "N -0.877 1.049 2.651", "F 2.409 -1.002 0.280", "Cl -2.018 1.708 -0.576", "O -0.993 -0.261 -2.588", "O -0.886 -2.438 -1.284", "O 1.419 0.589 -2.617", "H -0.050 1.310 -0.056", "H 1.328 0.576 3.091", "H -0.711 -1.193 1.664", "H -1.431 0.577 3.370", "H -0.596 1.947 3.053", "H -1.516 1.271 1.881", "H -0.022 0.072 -2.695", "H -1.426 0.391 -1.946", "H 1.429 0.872 -1.674", "H -0.239 -3.067 -1.644", "H -0.529 -2.163 -0.407", "H 1.556 1.398 -3.135", "H -0.948 -1.173 -2.094"], "the products' complex": ["O 1.624 -0.307 -0.677", "Si 0.989 -1.806 -0.676", "O -0.012 -1.977 -1.937", "O 0.376 -2.224 0.768", "N -0.514 1.716 1.267", "F 2.169 -2.867 -0.940", "Cl -2.343 -0.925 1.386", "O 2.198 0.792 1.721", "O -2.176 -0.373 -1.690", "O -0.247 1.676 -1.574", "H 1.908 0.085 0.190", "H -0.838 -1.425 -1.950", "H -0.499 -1.836 1.031", "H 0.438 1.470 1.595", "H -1.158 0.916 1.445", "H -0.474 1.875 0.234", "H 2.375 0.150 2.428", "H -0.851 2.555 1.750", "H -1.004 1.076 -1.744", "H -2.410 -0.531 -0.743", "H -2.989 -0.525 -2.198", "H 2.936 1.422 1.758", "H 0.503 1.062 -1.441"], "intermediate 2": ["O 1.223 -0.793 0.479", "Si 1.256 0.170 -0.847", "O -0.319 1.034 -0.509", "O 2.088 1.596 -0.890", "N 2.884 -0.710 -1.392", "F 0.562 -0.405 -2.210", "Cl -0.666 -0.763 2.979", "O -0.688 2.109 1.814", "O -2.968 -1.702 1.088", "O -2.550 -0.092 -1.035", "H 0.537 -0.708 1.181", "H -1.205 0.564 -0.741", "H 1.576 2.409 -0.764", "H 3.638 -0.574 -0.710", "H 2.761 -1.723 -1.493", "H 3.235 -0.363 -2.291", "H -0.440 1.516 0.380", "H 0.070 2.619 2.143", "H -2.729 -0.737 -0.297", "H -0.690 1.273 2.345", "H -2.245 -1.452 1.715", "H -2.821 -2.642 0.902", "H -2.509 -0.626 -1.844"], "saddle 3": ["O 1.110 1.577 -0.693", "Si 0.780 0.087 -1.365", "O -0.072 -1.013 -0.380", "O 1.012 -0.279 -2.966", "N -0.923 0.855 -1.931", "F 2.245 -0.596 -0.880", "Cl 1.029 -0.129 3.631", "O 1.000 -2.170 1.446", "O -2.250 -0.160 0.738", "O -0.579 1.763 1.704", "H 1.991 1.654 -0.295", "H -0.985 -0.761 -0.010", "H 1.844 -0.733 -3.164", "H -1.548 0.162 -2.356", "H -1.450 1.308 -1.178", "H -0.763 1.574 -2.644", "H 0.482 -1.609 0.505", "H 0.433 -2.908 1.729", "H -0.049 1.220 2.336", "H 1.019 -1.511 2.217", "H -2.556 -0.752 1.442", "H -1.766 0.578 1.198", "H -0.003 1.845 0.918"]}, "run_times": ["search by a learned potential (OrbMol-v2) plus a model of solvation, 4 runs (13 to 23 atoms): 117 to 1,121 s each on 16 vCPUs (AMD EPYC, Intel Xeon).", "convergence of saddles, with the descents to their ends, by B3LYP-D4 in C-PCM water, in PySCF, 4 runs (23 atoms): 428 to 710 s each on 8 vCPUs (AMD EPYC).", "relaxation of the lowest candidates by B3LYP-D4 in C-PCM water, in PySCF, 4 runs (23 atoms): 230 to 545 s each on 8 vCPUs (AMD EPYC).", "vibrations by B3LYP-D4 in C-PCM water, in PySCF, 7 runs (23 atoms): 466 to 1,097 s each on 16 vCPUs (AMD EPYC, Intel Xeon).", "def2-TZVPD single points in PySCF, in four functionals in SMD water, and in ωB97M-V also in C-PCM and a vacuum, 14 runs (2 to 23 atoms): 11 to 860 s each on 4 vCPUs (AMD EPYC, Intel Xeon).", "search by a learned potential (OrbMol-v2) plus a model of solvation, 4 runs (2 to 10 atoms): 11 to 237 s each on 4 vCPUs (AMD EPYC).", "relaxation of the lowest candidates by B3LYP-D4 in C-PCM water, in PySCF, 10 runs (2 to 13 atoms): 12 to 258 s each on 4 vCPUs (AMD EPYC, Intel Xeon).", "vibrations by B3LYP-D4 in C-PCM water, in PySCF, 6 runs (2 to 13 atoms): 7 to 188 s each on 4 vCPUs (AMD EPYC)."]}